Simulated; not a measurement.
{"formula": "Ba6IrAgAu2", "space_group": "R3", "property": "electric field gradients and quadrupole couplings", "method": {"name": "r²SCAN", "program": "dft", "known_error": "These runs use's own PAW data, which differ from the ground state's."}, "notes": ["The gradients are for atoms at rest. Vzz is the tensor's principal value of largest size. A coupling is the size of eQVzz/h, for the isotope's tabulated quadrupole moment Q (Stone, IAEA, INDC(NDS)-0833, 2021). A site's number counts its element's sites in the structure's order.", "Spin–orbit coupling is left out, which can move the gradients at and beside Ir and Au. In our tests it moved some heavy elements' by next to nothing, and Bi's in Bi₂Se₃ by over half."], "caution": "Some of these results are doubtful; see the notes after them.", "structure": {"cell": {"a": 8.065, "c": 22.732}, "sites": [["Ba", "9b", -0.0002, 0.3114, 0], ["Ba", "9b", 0.0287, 0.67, 0.8234], ["Ir", "3a", 0, 0, 0.0759], ["Ag", "3a", 0, 0, 0.5791], ["Au", "3a", 0, 0, 0.2539], ["Au", "3a", 0, 0, 0.7434]], "relaxed_in": "r²SCAN", "starting_structure": "a calculated one from the Alexandria database"}, "values": {"sites": {"Ba1": {"Vzz_1e21_V_per_m2": 5.68, "asymmetry": 0.9, "isotope": "137Ba", "quadrupole_coupling_size_MHz": 32.4, "highest_NQR_line_MHz": 18.3}, "Ba2": {"Vzz_1e21_V_per_m2": 5.42, "asymmetry": 0.48, "isotope": "137Ba", "quadrupole_coupling_size_MHz": 30.9, "highest_NQR_line_MHz": 16.0}, "Ir": {"Vzz_1e21_V_per_m2": -0.58, "asymmetry": 0.0, "isotope": "191Ir", "quadrupole_coupling_size_MHz": 11.5, "highest_NQR_line_MHz": 5.75}, "Ag": {"Vzz_1e21_V_per_m2": -1.39, "asymmetry": 0.0}, "Au1": {"Vzz_1e21_V_per_m2": -1.95, "asymmetry": 0.0, "Vzz_axis": "along c", "isotope": "197Au", "quadrupole_coupling_size_MHz": 25.8, "highest_NQR_line_MHz": 12.9}, "Au2": {"Vzz_1e21_V_per_m2": -5.48, "asymmetry": 0.0, "Vzz_axis": "along c", "isotope": "197Au", "quadrupole_coupling_size_MHz": 72.5, "highest_NQR_line_MHz": 36.2}}}, "ground_state": {"method": "r²SCAN", "program": "dft", "energy_above_hull_meV_per_atom": null, "magnetic_order": "none"}, "notes_on_the_results": {"notes": ["By Löwdin's projections in the DFT code, Au1's d orbitals hold 9.73 electrons, and dxy + dx²−y² − (dxz + dyz)/2 − dz² is +0.01, with z along the axis of Vzz; Au2's d orbitals hold 9.72 electrons, and dxy + dx²−y² − (dxz + dyz)/2 − dz² is −0.01, with z along the axis of Vzz. These counts move charge from anions to cations, so they compare only between sites with like neighbours, and to about 0.03 electron. A positive imbalance makes Vzz more positive, but uneven p orbitals, which aren't counted, often outweigh it.", "The gradient at Au1 and Au2 is less sure than the known error says. Those of linear gold(I) were 11 to 38% too small, and those of square-planar gold(III) up to 1.9 mm/s off, most of all where the measured one is near zero.", "The gradient at Ir is less sure than the known error says.", "At Ba1, Ba2, Ir and Ag, a coarser mesh of k-points may change the gradient by up to a quarter, or by 0.04 × 10²¹ V/m² where it is small.", "Where the asymmetry is near 1, Vzz's sign and axis say little.", "The remaining notes are on the crystal's structure and ground state.", "We don't give the energy above the hull, which is in doubt."]}, "run_times": {"this_property": ["r²SCAN single point with electric field gradients (10 atoms, 10×10×10 k-mesh): 2.2 min on 16 vCPUs (Intel Xeon).", "r²SCAN single point with electric field gradients on a coarser k-mesh as a check (10 atoms, 448 k-points): 1.9 min on 4 vCPUs (Intel Xeon).", "r²SCAN single point (10 atoms, 6×6×6 k-mesh): 26 s on 16 vCPUs (AMD EPYC).", "Together these used 50 vCPU-minutes."]}}